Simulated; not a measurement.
{"formula": "Cs2Ce2NpS6", "space_group": "C2/m", "property": "refractive index and optical absorption", "method": {"name": "r²SCAN+rVV10 by independent particles, moved to HSE06's gap, without excitons, local fields, phonons or spin–orbit coupling", "program": "dft", "known_error": "We have no test on magnets, and in our tests on 54 other crystals with direct gaps over 1.2 eV, it missed the refractive index measured below the gap by 3% on average."}, "notes": ["Spin–orbit coupling, which is left out, splits a partly filled f shell, and may change the gap and this spectrum markedly.", "The onsets share the error of HSE06's gap. We have no test on such magnets, and in our tests on four magnetic dioxides of actinides HSE06 missed the measured gap by 0.3 eV on average.", "Coordinates of k are in the reciprocal axes of the conventional cell.", "The remaining notes are on the crystal's structure and ground state.", "r²SCAN leaves the 4f electron of trivalent Ce at the Fermi level, which can make an insulator a metal. A partly filled 4f shell has several states in r²SCAN, and a calculation can end in one that is up to 0.1 eV per atom above the lowest.", "A partly filled 5f shell has several states in r²SCAN, and a calculation can end in one that is up to 0.1 eV per atom above the lowest, with another gap and another ranking of the magnetic orders.", "The ground state's moments on neptunium are the spins alone, without the orbital moments that spin–orbit coupling brings. The real moments on neptunium, and their order, may be quite different, or they may vanish.", "r²SCAN puts the filled 5f levels of neptunium too high and the empty ones too low, so the real gap may be much wider than r²SCAN's.", "r²SCAN+rVV10 can choose the wrong magnetic order, or give one to a crystal that really has none."], "caution": "Some of these results are doubtful; see the notes after them.", "values": {"refractive_index_at_long_wavelengths": 2.07, "electronic_permittivity": 4.28, "refractive_index_at_589_nm": 2.29, "refractive_index_at_589_nm_by_polarisation": {"perpendicular to the ab plane": 1.97, "along b": 2.43, "along a": 2.43}, "birefringence_at_long_wavelengths": 0.225, "birefringence_at_589_nm": 0.467, "abbe_number": null, "onset_of_direct_absorption_at_1_per_μm_eV": 2.4, "onset_above_band_gap_eV": 0.03, "onset_of_direct_absorption_at_10_per_μm_eV": 2.4, "direct_absorption_at_589_nm_per_μm": 0, "efficiency_of_an_ideal_solar_cell_0.5_μm_thick_by_direct_absorption_percent": 9.8}, "structure": {"cell": {"a": 7.218, "b": 12.432, "c": 8.489, "beta": 106.76}, "sites": [["Cs", "4g", 0, 0.1704, 0], ["Ce", "4h", 0, 0.3341, 0.5], ["Np", "2c", 0, 0, 0.5], ["S", "4i", 0.2557, 0, 0.3197], ["S", "8j", 0.2203, 0.1607, 0.6798]], "relaxed_in": "r²SCAN+rVV10", "starting_structure": "a calculated one from the Alexandria database"}, "ground_state": {"method": "r²SCAN+rVV10", "program": "dft", "energy_above_hull_meV_per_atom": 10, "magnetic_order": "ferromagnetic", "kind_of_order_is_decided_in_this_method": false}, "notes_on_the_results": {"notes": ["Every transition is moved up by 2.23 eV, which makes the least direct gap 2.40 eV, as in HSE06. The band gap in HSE06 is 2.37 eV, and without phonons nothing is absorbed between the two.", "The transition across r²SCAN+rVV10's least direct gap, at a point near k = (0, 0.33, 0), is forbidden or nearly so: its Kane energy 2|p|²/m is under 0.01 eV. No transition at that point up to 3.0 eV higher has a mean Kane energy of 1 eV. But absorption is strong just above that gap, so the transition across the least direct gap doesn't describe the edge.", "Some polarisation reaches 1 per μm at 2.40 eV, and at 2.49 eV all of them do, a spread of 0.09 eV. The first polarisation lies along a and the last perpendicular to the ab plane, 88° apart.", "Up to 9 eV, the mean ε₂, smoothed by 0.1 eV, has peaks of 3.4 at 2.5 eV, 0.28 at 3.8 eV and 5.1 at 6.3 eV.", "The mean index doesn't rise from 656 nm to 486, where it is 2.20 and 1.03, so it has no Abbe number.", "Sunlight (AM1.5G) offers 7.9 mA/cm² above the band gap of 2.37 eV, of which a film 500 nm thick on a mirror, with no reflection at its front, absorbs 5.2. With only the radiative loss of a perfect absorber with that gap, a film's efficiency would be 9.8%. That is as uncertain as the absorption near the edge.", "The shift exceeds the gap that it corrects, so the strength of the absorption near the edge is uncertain. Where that absorption is strong, the index is uncertain too, even at long wavelengths. In a magnet one shift for all transitions is crude, and those within an ion's own shell, which colour many such crystals, are missing. With Np, spin–orbit coupling could lower the edge by anything from almost nothing to about 1.2 eV, and no value from this spectrum is corrected for that. If p, d or f levels of Np form a band edge, spin–orbit coupling mixes them, which can brighten a weak or forbidden transition, though not one that parity forbids, and can shrink the spread between polarisations. r²SCAN+rVV10 misplaces the f levels of Ce and Np, so the transitions from or to them are unreliable.", "The remaining notes are on the crystal's structure and ground state.", "The magnetic order is undecided, since the lowest states are too close to rank with confidence."]}, "run_times": {"this_property": ["HSE06 single point with band energies, 2 runs (11 atoms, 3×3×3 k-mesh, bands at 7 k-points, spin-polarised): 6.9 to 11 min each on 16 vCPUs (Intel Xeon).", "PBEsol+U single point, 2 runs (11 atoms, 8 k-points, spin-polarised): 22 to 85 s each on 4 vCPUs (Intel Xeon).", "PBEsol+U search for the lowest filling of the orbitals (11 atoms, 8 k-points, spin-polarised, light settings): 3.0 min on 4 vCPUs (Intel Xeon).", "r²SCAN+rVV10 single point with independent-particle optics, 2 runs (11 atoms, 144 k-points, spin-polarised): 2.5 min (1 k-point for the optics, 52 empty bands) and 11 min (99 empty bands, k·p interpolation between the k-points) on 16 vCPUs (Intel Xeon).", "Together these used 8.7 vCPU-hours."]}}